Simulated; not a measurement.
{"formula": "InGa3N4", "space_group": "P3m1", "property": "Seebeck coefficient against doping and temperature", "of": {"carriers": "electrons"}, "method": {"name": "Boltzmann equation at a constant relaxation time, on r²SCAN's bands with spin–orbit coupling", "program": "The DFT code and BoltzTraP2 26.3.1", "known_error": "In our only tests with gaps over 1 eV in r²SCAN, on three oxides and TiCoSb, whose gaps reach 2.2 eV, it fell short of all 14 measured coefficients, typically by a third. Our checks add no k-points between the lines that a note describes, so a value can occasionally be off by several times what they show, above all where many bands cross near an edge, as in a supercell."}, "notes": ["Each mass is that of one parabolic band with as many electrons and the same conductivity or Seebeck coefficient.", "The values without an axis are for grains of all orientations side by side.", "While one sign of carrier conducts, the coefficient depends on how the relaxation time changes with energy, and not on its length. The second set of values has scattering in proportion to the density of states, which in doped crystals missed measurements by more, nearly always falling short, and sometimes had the wrong sign.", "The highest power factor is sought among the dopings of 10¹⁷ to 10²¹ per cm³ that give the coefficient the carriers' own sign, and leave the Fermi level within 0.5 eV of the gap.", "Doping only moves the Fermi level in the static crystal's bands, which is crude at 10²¹ per cm³. Phonon drag and polarons are left out, and whether the crystal can be so doped or so heated isn't calculated."], "caution": "Some of these results are doubtful; see the notes after them.", "values": {"net_doping_per_cm3": [1e+18, 1e+19, 1e+20, 1e+21], "seebeck_coefficient_microvolt_per_K": {"300 K": [-246, -90, -25, null], "600 K": [-337, -157, -50, null], "900 K": [-393, -207, -74, null]}, "seebeck_coefficient_with_scattering_by_density_of_states_microvolt_per_K": {"300 K": [-197, -53, -6, null], "600 K": [-281, -106, -14, null], "900 K": [-332, -147, -24, null]}, "seebeck_coefficient_by_axis_microvolt_per_K": {"a": {"300 K": [-245, -89, -25, null], "600 K": [-337, -157, -50, null], "900 K": [-392, -207, -75, null]}, "c": {"300 K": [-246, -90, -25, null], "600 K": [-338, -158, -50, null], "900 K": [-394, -207, -73, null]}}, "conductivity_over_relaxation_time_1e18_per_ohm_m_s": {"300 K": [0.19, 1.7, 12, null], "600 K": [0.17, 1.6, 12, null], "900 K": [0.16, 1.5, 11, null]}, "conductivity_over_relaxation_time_by_axis_1e18_per_ohm_m_s": {"a": {"300 K": [0.18, 1.6, 11, null], "600 K": [0.16, 1.5, 11, null], "900 K": [0.15, 1.4, 11, null]}, "c": {"300 K": [0.2, 1.8, 13, null], "600 K": [0.18, 1.7, 13, null], "900 K": [0.17, 1.6, 12, null]}}, "undoped_seebeck_coefficient_microvolt_per_K": {"600 K": -714, "900 K": -472}, "undoped_seebeck_coefficient_with_scattering_by_density_of_states_microvolt_per_K": {"600 K": -855, "900 K": -560}, "undoped_seebeck_coefficient_by_axis_microvolt_per_K": {"a": {"600 K": -620, "900 K": -399}, "c": {"600 K": -908, "900 K": -620}}, "undoped_conductivity_over_relaxation_time_1e18_per_ohm_m_s": {"600 K": 0.00023, "900 K": 0.012}, "undoped_conductivity_over_relaxation_time_by_axis_1e18_per_ohm_m_s": {"a": {"600 K": 0.00023, "900 K": 0.012}, "c": {"600 K": 0.00022, "900 K": 0.011}}, "undoped_carriers_of_each_sign_per_cm3": {"600 K": 1200000000000000.0, "900 K": 6.7e+16}, "fermi_level_above_the_conduction_band_bottom_eV": {"300 K": [0.0, 0.11, 0.42, null], "600 K": [-0.07, 0.08, 0.42, null], "900 K": [-0.16, 0.05, 0.4, null]}, "conductivity_mass_in_electron_masses": {"300 K": [0.15, 0.17, 0.24, null], "600 K": [0.16, 0.18, 0.24, null], "900 K": [0.18, 0.19, 0.25, null]}, "seebeck_mass_in_electron_masses": {"300 K": [0.14, 0.15, 0.18, null], "600 K": [0.15, 0.15, 0.18, null], "900 K": [0.15, 0.16, 0.18, null]}, "highest_power_factor_over_relaxation_time_1e10_W_per_m_K2_s": {"300 K": 1.5, "600 K": 4.0, "900 K": 7.2}, "doping_at_that_power_factor_per_cm3": {"300 K": 4e+18, "600 K": 1e+19, "900 K": 3e+19}, "seebeck_coefficient_at_that_power_factor_microvolt_per_K": {"300 K": -136, "600 K": -135, "900 K": -136}, "gap_of_these_bands_eV": 1.07}, "structure": {"cell": {"a": 3.267, "c": 10.718}, "sites": [["In", "1a", 0, 0, 0], ["Ga", "1a", 0, 0, 0.4997], ["Ga", "1b", "1/3", "2/3", 0.2605], ["Ga", "1b", "1/3", "2/3", 0.7387], ["N", "1a", 0, 0, 0.2031], ["N", "1a", 0, 0, 0.6814], ["N", "1b", "1/3", "2/3", 0.4422], ["N", "1b", "1/3", "2/3", 0.9181]], "relaxed_in": "r²SCAN", "starting_structure": "a calculated one from the Alexandria database"}, "ground_state": {"method": "r²SCAN", "program": "dft", "energy_above_hull_meV_per_atom": 64, "magnetic_order": "none"}, "notes_on_the_results": {"notes": ["The bands have a gap of 1.07 eV, against a gap of 1.07 eV without spin–orbit coupling.", "Within 0.3 eV of their bottom, the conduction bands have minima at Γ (one valley).", "The sums count the calculated bands' states within 1.2 eV of the band edges, with BoltzTraP2's limit on the Fermi function's argument (fd._FD_XMAX) set to 60. For the second set, our script finds the mean squared velocity at each energy in bins of 0.005 meV, on up to eight randomly shifted k-meshes.", "BoltzTraP2 interpolated the bands from 214 k-points that symmetry leaves distinct, and misses further points near the edges by about 1 meV. The crystal's lattice planes lie up to 10.7 Å apart, so each k-point near a band edge was put on a line of 16 across the zone, at right angles to those planes. As a check, the sums were repeated with lines of half as many, and with a Fourier series that is smoother from one line to the next, each time with other random shifts. That changes the given tables of Seebeck coefficients and conductivities by 1% or less, with a coefficient's size taken as at least 86 μV/K and at most 500.", "The undoped values hang on the gap, and the coefficient above all on the assumption that electrons and holes have the same relaxation time. At 600 and 900 K they hold only for a perfect crystal, since a real one's defects can outnumber so few carriers. At 300 K so few carriers cross the gap that they aren't given.", "A null Seebeck coefficient at one doping is where the Fermi level would lie over 0.5 eV beyond the gap, which wasn't calculated.", "The remaining notes are on the crystal's structure and ground state.", "At its size, the gap in r²SCAN is typically 20 to 40% too narrow, by our tests, and can be under half the real one."]}, "run_times": {"this_property": ["r²SCAN+SOC single point with band energies, 3 runs (8 atoms, 144 k-points): from 7 s (bands at 34 k-points) to 11 s (bands at 69 k-points) on 16 vCPUs (AMD EPYC), summing to 27 s.", "r²SCAN+SOC single point with band energies (8 atoms, 144 k-points, bands at 111 k-points): 1.7 min on 4 vCPUs (Intel Xeon).", "BoltzTraP2, band interpolation and Boltzmann transport, 3 runs (8 atoms, 16 bands): from 19 s (214 irreducible k-points) to 21 s (170 irreducible k-points) on 4 vCPUs (AMD EPYC), summing to 59 s.", "BoltzTraP2, band interpolation and search for valleys (8 atoms, 16 bands, 109 irreducible k-points): 4 s on 4 vCPUs (Intel Xeon).", "Together these used 18 vCPU-minutes."]}}